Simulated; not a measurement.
{"formula": "La3Co3Ga", "space_group": "Cmcm", "property": "electric field gradients and quadrupole couplings", "method": {"name": "r²SCAN", "program": "dft", "known_error": "In our tests on 74 crystals, none a known magnet or with a U, 83 quadrupole couplings lay typically 10% from the measured ones, but small ones can be far off, and in four salts with nearly degenerate d orbitals Fe's Mössbauer splittings were mostly 1.6 to 3 times too large."}, "notes": ["The gradients are for atoms at rest. Vzz is the tensor's principal value of largest size. A coupling is the size of eQVzz/h, for the isotope's tabulated quadrupole moment Q (Stone, IAEA, INDC(NDS)-0833, 2021). A site's number counts its element's sites in the structure's order.", "The gradients are those of the magnetic state, whose order, uneven filling of the orbitals or slight distortion can give a site a gradient or an asymmetry that the structure's symmetry forbids. Where it makes a site's atoms differ, the largest is given. An NQR line leaves out the hyperfine field of that order, which would split it.", "The remaining notes are on the crystal's structure and ground state.", "r²SCAN puts the magnetic metals Cr, Fe and Co too low in energy beside many of their compounds, so one that has been made can seem unstable, most of all where that element is among its competing phases.", "r²SCAN can give a metal moments that are too large, or that the real one lacks, and can choose the wrong order."], "caution": "Some of these results are doubtful; see the notes after them.", "structure": {"cell": {"a": 4.348, "b": 10.949, "c": 12.861}, "sites": [["La", "4c", 0, -0.027, 0.25], ["La", "8f", 0, 0.2618, 0.1067], ["Co", "4c", 0, 0.6431, 0.25], ["Co", "8f", 0, 0.439, 0.5833], ["Ga", "4a", 0, 0, 0]], "relaxed_in": "r²SCAN", "starting_structure": "a calculated one from the Alexandria database"}, "values": {"sites": {"La1": {"Vzz_1e21_V_per_m2": 8.58, "asymmetry": 0.08, "isotope": "139La", "quadrupole_coupling_size_MHz": 42.7, "highest_NQR_line_MHz": 9.15}, "La2": {"Vzz_1e21_V_per_m2": 15.0, "asymmetry": 0.7, "isotope": "139La", "quadrupole_coupling_size_MHz": 74.9, "highest_NQR_line_MHz": 15.2}, "Co1": {"Vzz_1e21_V_per_m2": null}, "Co2": {"Vzz_1e21_V_per_m2": 2.57, "asymmetry": 0.94, "isotope": "59Co", "quadrupole_coupling_size_MHz": 26.1, "highest_NQR_line_MHz": 5.07}, "Ga": {"Vzz_1e21_V_per_m2": -5.93, "asymmetry": 0.78, "Vzz_axis": "along a", "isotope": "69Ga", "quadrupole_coupling_size_MHz": 24.5, "highest_NQR_line_MHz": 13.4}}}, "ground_state": {"method": "r²SCAN", "program": "dft", "energy_above_hull_meV_per_atom": 87, "magnetic_order": "antiferromagnetic"}, "notes_on_the_results": {"notes": ["In 10²¹ V/m², Vzz comes out as +0.13 (asymmetry 0.25) at Co1. That isn't given as a value, since it changes much with the k-points.", "By Löwdin's projections, Ga's p orbital along the axis of Vzz holds 0.95 electrons, and the two across it 0.82 each on average. These counts move charge from anions to cations, so they compare only between sites with like neighbours, and to about 0.03 electron. In our tests an imbalance of under 0.2 electron followed the gradient poorly.", "At La1, La2 and Co2, a coarser mesh of k-points may change the gradient by up to a quarter, or by 0.04 × 10²¹ V/m² where it is small.", "Where the asymmetry is near 1, Vzz's sign and axis say little.", "The remaining notes are on the crystal's structure and ground state.", "The crystal's relaxation moved far from the starting structure."]}, "run_times": {"this_property": ["r²SCAN single point with electric field gradients, 2 runs (28 atoms, spin-polarised): 70 s (80 k-points) and 94 s (162 k-points) on 16 vCPUs.", "r²SCAN single point (28 atoms, 162 k-points, spin-polarised): 2.0 min on 16 vCPUs (AMD EPYC).", "Together these used 75 vCPU-minutes."]}}